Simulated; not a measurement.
{"formula": "AgAuF6", "space_group": "P312", "property": "elastic stiffness", "method": {"name": "r²SCAN, from the stresses under strains of about 1% with the atoms relaxed, at 0 K", "program": "dft", "known_error": "In our tests of r²SCAN on semiconductors and insulators without moments, the bulk modulus was typically 6% from the measured one (167 crystals), and the shear modulus 4%, mostly too high (57)."}, "notes": ["The constants are the independent ones, in Voigt's notation, with x along a and y in the plane of a and b.", "The first three moduli are a polycrystal's, as Hill's means of Reuss's and Voigt's bounds, and they give the sound speeds and the Debye temperature. The hydrostatic bulk modulus is a single crystal's, in the limit of zero pressure. The minimum conductivity is Cahill's estimate of what vibrations alone would carry in the same solid fully disordered, at high temperature, and isn't the crystal's.", "An elastically stable crystal can still have unstable vibrations.", "The values leave out spin–orbit coupling.", "The remaining notes are on the crystal's structure and ground state.", "r²SCAN puts Cu's and Ag's filled d levels too high, so such a compound's gap is typically 1 to 2 eV too narrow, and can close."], "caution": "Some of these results are doubtful; see the notes after them.", "values": {"bulk_modulus_GPa": 38.2, "shear_modulus_GPa": 12.3, "young_modulus_GPa": 33.3, "poisson_ratio": 0.35, "elastically_stable": true, "elastic_constants_GPa": {"C11": 44.1, "C12": 26.8, "C13": 39.8, "C33": 73.4, "C44": 25.0, "C15": 7.5}, "density_g_per_cm3": 5.92, "hydrostatic_bulk_modulus_GPa": 34.7, "bulk_modulus_bounds_GPa": [34.7, 41.6], "shear_modulus_bounds_GPa": [9.2, 15.4], "universal_anisotropy_index": 3.6, "bulk_over_shear_modulus": 3.1, "young_moduli_along_x_y_z_GPa": [17.5, 17.5, 28.7], "linear_compressibilities_along_x_y_z_per_TPa": [16.5, 16.5, -4.27], "longitudinal_sound_speed_km_per_s": 3.04, "transverse_sound_speed_km_per_s": 1.44, "mean_sound_speed_km_per_s": 1.62, "debye_temperature_K": 197, "minimum_lattice_thermal_conductivity_W_per_m_K": 0.55}, "structure": {"cell": {"a": 5.133, "c": 5.146}, "sites": [["Ag", "1a", 0, 0, 0], ["Au", "1d", "1/3", "2/3", 0.5], ["F", "6l", 0.0303, 0.3598, 0.2741]], "relaxed_in": "r²SCAN", "starting_structure": "a calculated one from the Alexandria database"}, "ground_state": {"method": "r²SCAN", "program": "dft", "energy_above_hull_meV_per_atom": 0, "magnetic_order": "none"}, "notes_on_the_results": {"notes": ["The crystal is so anisotropic that its polycrystal's shear modulus, and what follows from that, is only a rough guide."]}, "run_times": {"this_property": ["r²SCAN relaxation in a fixed cell for the elastic constants, 5 runs (8 atoms, 8×8×8 k-mesh): from 12 s (2 steps) to 32 s (6 steps) on 16 vCPUs (Intel Xeon), summing to 2.0 min."]}}